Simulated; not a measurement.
{"step": "CFO* → CF* + O*", "face": "Rh(100)", "about": "Part of a network of reactions for the thermal atomic layer deposition of Rh on itself. The slab was cut from the crystal at rev-vdW-DF2's lattice (a = 3.811 Å), and is 7.6 Å thick, with its lowest 60% of atoms held. In rev-vdW-DF2 its surface energy is 14% above that of the lowest face that was tried, (111). In rev-vdW-DF2's tests of this slab with Cl, CO and an adatom, a finer k-mesh than the energies' moved an energy of adsorption by up to 0.01 eV (0.6%), a wider cell (where the site was the same) by 0.007 eV (0.4%), and more held layers by 0.02 eV (1.1%), where the percentages are of those energies' mean size.", "method": "Plane-wave PAW DFT in our DFT code. rev-vdW-DF2 made the structures and vibrations, from starts that learned potentials proposed, and r²SCAN+rVV10, optB88-vdW and RPBE are single points on those structures. optB88-vdW is close kin to rev-vdW-DF2, so their agreement shows little, and RPBE has no dispersion, so it binds large fragments too weakly. A star marks what is adsorbed. Each fragment is alone in its cell on a clean face, where a film that grows is crowded and rough. Energies are electronic, with no zero-point energy unless they say so. The slab is Rh80, with its lowest 48 atoms held, in a cell of 1.16 nm² by 22.5 Å, with a dipole correction. Its k-mesh is 2×2 shifted for structures and 3×3 for energies, which are extrapolated from a Gaussian smearing of 0.2 eV. Each energy had a search for lower electronic states. rev-vdW-DF2's also tested for a magnet, and the other methods have spin only where it found one. Wavenumbers are with the slab held still, so by the reduced mass the stretch of a bond to one of its atoms is too low, by up to about half where that atom is much the lighter. Reactants and products are each at their lowest found, and apart, from runs that aren't among those timed here. Atoms count as bonded within 1.22 times the sum of their covalent radii plus 0.1 Å, and hollows of different stacking aren't told apart.", "search": "The learned potential PET-MAD began 18 scans and 40 guesses with the bonds half made, and refined the lowest, which it also tried at 24 other places. Another learned potential climbed from 32 copies of the lowest tops. DFT tried 1 of the lowest paths, and a lower one may exist. Moves between sites and conformers are taken to be faster than the step. One calculator jumped between all these structures, which is the likely cause of any warning on its trajectory's energy.", "known_errors": ["Against 15 barriers of small molecules on Ru, Rh, Ir and NiAl, derived from measurements (three are those of functionals that match molecular beams, one of them RPBE), the mean absolute error was 0.41 eV (46% of the mean size) in rev-vdW-DF2, 0.50 (55%) in r²SCAN+rVV10, 0.35 (39%) in optB88-vdW and 0.16 (18%) in RPBE. On average rev-vdW-DF2 put the 7 from the gas 0.56 eV (77%) too low, the 5 splittings on the surface 0.29 eV (31%) too low and the 3 recombinations 0.28 eV (22%) too high. In rev-vdW-DF2, 29 differences between them of over 0.2 eV (0.87 on average) were 58% off, and 86% had the right sign. So rev-vdW-DF2 missed our pass mark (0.2 eV and 25%, with differences under 50% off and 85% right in sign). RPBE met it. Trends between faces are barely tested. No measured case had a halogen, a precursor or a large ligand, or was on Mo or a silicide.", "A random 162 steps were searched again on PET-MAD alone, about three times as hard and from another seed. In rev-vdW-DF2 its top was over 0.1 eV lower (about 14% of a typical barrier) in 24, and that much higher in 11. Only 10 of the lower ones were converged saddles that lead to the products, and those were at most 0.5 eV lower.", "As a test of the program alone, VASP made r²SCAN+rVV10 single points on the same structures for 1099 steps of smaller fragments without spin. Its barriers differed from our DFT code's by a mean 0.004 eV (0.6% of their mean size), and by at most 0.03."], "outcome": "The top is a saddle that was converged on DFT's forces, with a negative curvature along its mode. DFT relaxations from its two sides gave the structures before and after it. Those could stop at 0.05 eV/Å, so either may be a shelf and no true minimum.", "top_above_the_reactants_eV": {"rev-vdW-DF2": 1.06, "r²SCAN+rVV10": 1.14, "optB88-vdW": 1.05, "RPBE": 1.09, "range": "0.09 eV, 8% of their mean size (0.09 eV without RPBE)"}, "reaction_energy_eV": {"rev-vdW-DF2": -0.08, "r²SCAN+rVV10": -0.13, "optB88-vdW": -0.03, "RPBE": 0.02, "range": "0.15 eV, of values near zero (0.10 eV without RPBE)", "signs": "too near zero to tell"}, "rates": {"about": "By transition-state theory, at kT/h over the highest in free energy of the top and the two sides, with no tunnelling, diffusion or count of equivalent paths. Where two fragments meet, a constant is per site, and is to be multiplied by both coverages. The adsorbate's atoms vibrate harmonically on a rigid slab, with imaginary modes and those under 50 cm⁻¹ raised to that, which understates the entropy of what is loosely bound.", "°C": [200, 300, 400], "forward": {"rev-vdW-DF2_zero_point_change_to_the_top_eV": -0.04, "rev-vdW-DF2_prefactor_over_the_top_at_300_°C_per_s": "6.2e+12", "log10_rate_constant_per_s": {"rev-vdW-DF2": [1.8, 3.8, 5.2], "r²SCAN+rVV10": [1.0, 3.1, 4.6], "optB88-vdW": [2.0, 3.9, 5.3], "RPBE": [1.6, 3.6, 5.0], "range": [1.0, 0.8, 0.7], "range_without_RPBE": [1.0, 0.8, 0.7]}}, "backward": {"rev-vdW-DF2_zero_point_change_to_the_top_eV": 0.03, "rev-vdW-DF2_prefactor_over_the_top_at_300_°C_per_s": "2.4e+12", "log10_rate_constant_per_s": {"rev-vdW-DF2": [-0.1, 2.1, 3.6], "r²SCAN+rVV10": [-1.4, 1.0, 2.7], "optB88-vdW": [0.6, 2.7, 4.1], "RPBE": [0.7, 2.8, 4.2], "range": [2.1, 1.8, 1.5], "range_without_RPBE": [2.0, 1.7, 1.4]}}}, "in_rev-vdW-DF2": {"apart": {"CFO*": "O to 2 Rh; C to 2 Rh", "CF*": "C to 4 Rh", "O*": "O to 4 Rh"}, "along_the_path": {"before": {"eV_against_the_top_on_the_structures_mesh": -1.02, "parting_O1–C2_Å": 1.33, "bonded": "O to 2 Rh; C to 2 Rh"}, "top": {"eV_against_the_top_on_the_structures_mesh": 0.0, "parting_O1–C2_Å": 2.02, "bonded": "O to 2 Rh; C to 2 Rh"}, "after": {"eV_against_the_top_on_the_structures_mesh": -0.98, "parting_O1–C2_Å": 4.24, "bonded": "O to 2 Rh; C to 4 Rh"}}, "at_the_top": {"bonds_to_the_slab_Å": {"O1–Rh(s)": [1.94, 1.94], "C2–Rh(s)": [1.93, 1.93]}, "own_bonds_Å": {"C2–F3": 1.31}, "bader_charge_e": -0.78, "bader_charges_e": {"O1": -0.71, "C2": 0.55, "F3": -0.62}, "work_function_eV": {"clean": 5.37, "with_it": 5.52}, "d_band_centre_of_the_bonded_atoms_when_clean_eV": -1.69, "largest_move_of_a_slab_atom_Å": 0.13, "wavenumbers_cm-1": "438i 135 160 284 372 409 527 538 1186", "structure_Å": "O1 0.00 0.00 1.40; C2 2.02 0.00 1.42; F3 2.14 0.00 2.72; Rh(s) -0.31 -1.41 0.11; Rh(s) -0.31 1.41 0.11; Rh(s) 2.40 -1.36 0.11; Rh(s) 2.40 1.36 0.11"}}, "run_times": ["a search for a fragment's poses with the learned potential PET-MAD (83 atoms): 449 s on 16 vCPUs (AMD EPYC).", "a search for a step's saddles with the learned potential PET-MAD (83 atoms): 616 s on 16 vCPUs (Intel Xeon).", "rev-vdW-DF2 search for a saddle and its ends in our DFT code, with the learned potential PET-MAD choosing the steps (83 atoms): 714 s on 16 vCPUs (AMD EPYC).", "rev-vdW-DF2 relaxation of a slab in our DFT code (80 atoms): 67 s on 16 vCPUs (Intel Xeon).", "rev-vdW-DF2 single point on a slab in our DFT code, with a search for lower electronic states, 3 runs (80 to 83 atoms): 26 to 531 s each on 16 vCPUs (AMD EPYC).", "r²SCAN+rVV10 single point on a slab in our DFT code, with a search for lower electronic states, 2 runs (80 to 83 atoms): 296 to 309 s each on 16 vCPUs (Intel Xeon).", "optB88-vdW single point on a slab in our DFT code, with a search for lower electronic states, 2 runs (80 to 83 atoms): 55 to 98 s each on 16 vCPUs (AMD EPYC, Intel Xeon).", "RPBE single point on a slab in our DFT code, with a search for lower electronic states, 2 runs (80 to 83 atoms): 41 to 79 s each on 16 vCPUs (Intel Xeon).", "searches for saddles and their ends with a learned potential, and not DFT (83 atoms): 20 s on one shared H100.", "rev-vdW-DF2 force constants of an adsorbate by finite differences in our DFT code (83 atoms): 742 s on 16 vCPUs (Intel Xeon)."]}